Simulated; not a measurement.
{"formula": "Al4SbAs3", "space_group": "P-43m", "property": "point defect", "of": {"defect": "Mg on Al's site"}, "method": {"name": "r²SCAN+rVV10 supercell at one k-point, searched from several starting structures in PBEsol, corrected for its size, and set against HSE06's band edges", "program": "VASP 6.6.1, with our DFT code for the band edges and the permittivity, and pydefect 0.10.1 for the correction", "known_error": "Twenty-four acceptors' levels were 0.26 eV from measured ones on average, and mostly too deep, and localised holes were up to 0.8 eV too deep; formation energies were 0.5 eV off for Schottky and Frenkel pairs, nearly all in halides, and a like calculation of neutral oxygen vacancies was 0.8 eV off."}, "notes": ["Charges from +1 to −1 were calculated, in a supercell of 48 atoms whose images lie 10.0 Å apart. There, at one mean-value k-point, away from Γ, VASP relaxed six defect structures with PBEsol, and then, with r²SCAN+rVV10, the best at each charge that the defect held. A relaxation stops, often at its first step in the second functional, once it is predicted to gain under 4 meV more in the first or 8 meV in the second, and that gain is counted. One that runs out of steps may have up to 50 meV left. The size correction (after Kumagai and Oba) uses a static permittivity of 10.7.", "The remaining notes are on the crystal's structure and ground state.", "Without spin–orbit coupling, a narrow gap in r²SCAN+rVV10 of a compound of Sb, Te, Hg or Tl can be too wide as well as too narrow.", "With spin–orbit coupling a gap in r²SCAN+rVV10 is usually too narrow, so it needn't be nearer the real one than the gap without."], "caution": "Some of these results are doubtful; see the notes after them.", "structure": {"cell": {"a": 5.79}, "sites": [["Al", "4e", 0.2591, 0.2591, 0.2591], ["Sb", "1a", 0, 0, 0], ["As", "3c", 0, 0.5, 0.5]], "relaxed_in": "r²SCAN+rVV10", "starting_structure": "an ordered model of a disordered alloy, made by putting other elements into a structure from the Materials Project or the Crystallography Open Database and relaxing it with the learned potential PET-OMat"}, "values": {"host_band_gap_eV": 1.36, "stable_charges": [0, -1], "further_charges_may_be_stable": true, "transition_levels": [{"charges": "0/-1", "above_valence_band_eV": 0.13, "below_conduction_band_eV": 1.23}], "formation_energy_with_fermi_level_at_valence_band_top_eV": {"0": 1.3, "-1": 1.43}, "formation_energy_with_fermi_level_in_mid_gap_eV": 0.75, "growth_for_these_energies": {"favours_the_defect": "most", "chemical_potentials_from_elements_at_0_K_eV": {"Mg": -0.82, "Al": -0.47}, "in_equilibrium_with": ["the phases into which the crystal would decompose, in its place", "elemental Sb", "solid AlAs from the Materials Project", "solid Mg₃Sb₂ from the Materials Project"]}, "unpaired_electrons": {"0": 1, "-1": 0}}, "ground_state": {"method": "r²SCAN+rVV10", "program": "our DFT code", "energy_above_hull_meV_per_atom": 30, "magnetic_order": "none"}, "repeats": [{"of": "the study of a defect", "report": ["With r²SCAN+rVV10, our DFT code recomputed the charge states that are stable or nearly so, on VASP's structures, with its own PAW files and elemental energies. The conditions of growth, the permittivity and HSE06's shift of the band edges weren't recomputed. Our DFT code's orbitals weren't examined, so VASP's runs decide which states count, and which of them move with a band edge. VASP's values are in brackets. Counting from the valence-band top, it has (0/−1) at 0.13 eV (0.13 eV). The defect's formation energy in mid-gap is 0.78 eV (0.75 eV).", "VASP finds no donor level, and the states that our DFT code repeated give none.", "The repeat doesn't remove any doubt that the notes give."], "run_times": {"this_calculation": ["Our DFT code, r²SCAN+rVV10 single point, 4 runs (48 atoms, 1 k-point): from 19 s to 34 s (spin-polarised) on 4 vCPUs (AMD EPYC), summing to 92 s.", "pydefect, finite-size charge corrections, 2 runs: 2 s each on 4 vCPUs (Intel Xeon).", "Our DFT code, r²SCAN+rVV10 single point with band energies, 3 runs (8 atoms, 5×5×5 k-mesh): from 7 s (bands at 4 k-points) to 10 s (bands at 26 k-points) on 4 vCPUs (AMD EPYC), summing to 25 s.", "Together these used 8.1 vCPU-minutes."]}}], "notes_on_the_results": {"notes": ["Aligned by the mean electrostatic potential, HSE06's valence-band top lies 0.23 eV below r²SCAN+rVV10's, and its conduction-band bottom 0.08 eV above r²SCAN+rVV10's, whose gap is 1.05 eV with the supercell's settings. These values leave out spin–orbit coupling, which narrows the ground state's gap by 0.14 eV. Unless it is said below, a deep level stays put while those edges move, so its depth changes by that edge's shift.", "At the level (0/−1) the hole is localised on and around one Sb (one with 3 Al and 1 Mg neighbours), though it is at the point of spreading. Its energy is taken from the orbital that it empties, in the distorted cell with that orbital filled, since r²SCAN would spread it out, and moves with the valence-band top from r²SCAN to HSE06. In our tests holes that spread this far over their neighbours came out 0.2 to 0.3 eV too deep in a cell of the usual size. It isn't known whether the defect can turn positive, since no starting structure put a second hole into the first one's distortion.", "At a charge of −1, it has 3 As at 2.57 Å and 1 Sb at 2.69 Å, where Al had 3 As at 2.48 Å and 1 Sb at 2.60 Å. At a charge of 0 the defect has the localised hole. 32% of its orbital is on one Sb, with 22% on one As and 6% on another Sb, up to 5.9 Å away. The first Sb's 3 bonds to Al, of 2.58 Å, lengthen by between 0.01 and 0.07 Å, and its bond to Mg, of 2.69 Å, lengthens by 0.08 Å.", "These energies put the crystal 30 meV per atom above its competing phases of other formulas, so it is taken as level with them, which narrows the chemical potentials' range or fixes them.", "These further numbers aren't settled. The distortion that traps the hole costs 0.32 eV, so that its light would peak at 0.91 eV.", "At a charge of 0 the hole is no deeper than so loose a carrier can come out too deep, so it may not be localised at all. Only the nearest neighbours are listed, so longer bonds may be left out."]}, "run_times": {"this_property": ["Our DFT code, r²SCAN single point, 2 runs (8 atoms): 7 s (54 k-points) and 8 s (256 k-points) on 4 vCPUs (AMD EPYC).", "Our DFT code, r²SCAN single point with band energies, 3 runs (8 atoms): from 5 s (54 k-points, bands at 2 k-points) to 8 s (54 k-points, bands at 19 k-points) on 4 vCPUs (AMD EPYC), summing to 19 s.", "Our DFT code, HSE06 single point with band energies (8 atoms, 5×5×5 k-mesh, bands at 1 k-point): 29 s on 16 vCPUs (AMD EPYC).", "Our DFT code, r²SCAN DFPT Γ-point phonons, permittivity and Born charges with their ground state (8 atoms, 108 k-points, 500-point k-mesh for the density and further k-points of its own for the field's response): 20 s on 16 vCPUs (AMD EPYC).", "pydefect, finite-size charge corrections, 8 runs: 2 s each on 4 vCPUs (Intel Xeon), summing to 16 s.", "Its runs, timed or not, include those on the perfect crystal, and any on an element, but not those behind its hull of competing phases."]}}